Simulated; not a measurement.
{"formula": "BN", "crystal": "cubic BN", "space_group": "F-43m", "property": "how much a point defect lowers the lattice thermal conductivity", "of": {"defect": "a vacancy on B's site", "site": "4a (0, 0, 0)", "charge": -3, "unpaired_electrons": 0, "masses_amu": {"B": 10.8}, "1e20_per_cm3_as_percent_of_the_atoms": 0.059}, "series": ["Defects on B's site in cubic BN, at a charge of −3, as scatterers of heat", "A vacancy on B's site in cubic BN, at each charge, as a scatterer of heat", "A vacancy on B's site in different crystals, at a charge of −3, as a scatterer of heat"], "method": {"programs": "VASP 6.6.1 for the forces, phono3py 4.13 for three-phonon scattering and the Boltzmann equation, FourPhonon 1.3 for four-phonon scattering, and our own scripts for the sum over the three lowest branches, isotope scattering (by Tamura's formula), relaxations, force constants and T-matrix", "steps": ["The defect was relaxed in r²SCAN from only 3 starting structures, which ended within 0.01 eV of each other, and the lowest was kept, so a lower structure may have been missed. Its charge and spin were chosen to give a closed shell, and we haven't checked that this charge is the stable one at any Fermi level.", "It was relaxed in r²SCAN in supercells of 64 and 216 sites, and from r²SCAN's structure in HSE06 and in PBEsol in 64, each at that method's own lattice constants, in a uniform background charge. Since one k-point can distort a defect in the small supercell, r²SCAN relaxed it there with 4 symmetric ones, and the force that one alone then leaves was taken out of the other two methods' relaxations. Its distances and stretching constants are given for the large supercell in r²SCAN, and for the small one in the other two.", "In each of those, force constants were calculated for the first neighbours of the vacant site, and for any far-moved or spin-bearing atoms and their neighbours, by moves of ±0.02 Å, with symmetry used for equivalent atoms. In r²SCAN's small supercell that was done for the nearest 16 atoms, out to about the second neighbours, and every method takes the outer ones' part from there. HSE06 and PBEsol take the change from the small supercell to the large one from r²SCAN. Further out, to about 7 Å, the change in the force constants comes from the defect's strain and the pure crystal's third-order constants.", "Each phonon's rate of scattering is the T-matrix's, which holds to all orders for one defect in an endless crystal (after Mingo and others, 2010). It's averaged over the defect's orientations, multiplied by the concentration, and added to the phonon's other rates. A rate that is given for a frequency is a weighted mean over the phonons within about 12% of it, each scaled to it as the fourth power (or within about 20% and as the square, for the pure crystal's). So near a sharp resonance it can be far from the rate at that very frequency. Mass and bonds interfere, so their separate parts don't add up to the whole. A resonance here is a frequency at which one scattering channel's phase shift rises through an odd multiple of π/2, where that channel scatters as strongly as it can. It may be sharp or very broad, and is counted only if the shift goes on by at least 0.1π before it falls back. The shifts are found with the crystal's spectrum smoothed over about 0.2% of its highest frequency, so a resonance that needs a sharper feature of that spectrum, such as a flat band's edge, isn't counted. In 200 tests on coarser grids of frequencies and wavevectors, 96% gave the same result within 3%. In the others the lowest resonance moved by up to 60%, or was found on only one grid.", "The pure crystal was relaxed in each method, at 0 K and with no thermal expansion. HSE06's was relaxed in r²SCAN with the hybrid's change in the forces and stress added, as found in a supercell of 64 atoms.", "Its harmonic force constants come from moving each atom by ±0.02 Å, in r²SCAN in a supercell of 216 atoms. HSE06's and PBEsol's are those, plus the method's own difference from r²SCAN in 64 atoms. Each supercell has one k-point, away from Γ, and a cutoff of 420 eV. The dipoles' long-range part has VASP's Born charges in PBEsol, and the electronic permittivity in r²SCAN from our DFT code. It's multiplied by 0.97 in HSE06 and 0.83 in PBEsol, as fitted to their distant force constants.", "Its third- and fourth-order constants were fitted to the forces in small, randomly shaken supercells, in r²SCAN and in PBEsol. HSE06 has no fit of its own. It takes r²SCAN's, with the third order multiplied by 1.06, the ratio of the two methods' cubic forces in one shaken supercell.", "The conductivity is the lattice's alone, with three-phonon, four-phonon and natural isotope scattering, and is a mean over directions unless one is named. Relaxation times were summed over a mesh of 29,791 wavevectors, except in the three lowest branches, which our own script summed over 6,000 distinct ones that crowd towards Γ. There the three- and four-phonon rates are interpolated, with the three-phonon ones near Γ calculated on meshes two and four times as fine. For longer waves than were calculated, both are taken to fall as the square of the frequency. What the full solution of the Boltzmann equation adds to the relaxation times' result was taken from a mesh of 9,261 wavevectors, and the tunnelling between branches was added."], "known_error": "This method missed our pass mark against measurements at 300 K. For 11 impurities that give few free carriers, r²SCAN's added thermal resistivity is typically off by a factor of 1.6, either way, where the mark was 1.5. The worst three are off by 2.5 to 3, and the conductivity itself typically by 22%. Of 21 pairs of their samples that differ clearly, 15 are in the right order. A twelfth impurity gave no result. It's much worse for dopants that give free carriers. For five in Si, 3C-SiC and GaN, the measured added resistivity is typically four times r²SCAN's, and can be far more, probably because the carriers' own scattering is left out. So these values aren't those of a crystal with that many free carriers. The change in the force constants is cut off beyond the nearest atoms, in every method alike. Against r²SCAN's own forces for a frozen sound wave, on ten dopants, that put the bonds' part of the scattering off by about 10% in the middle of the acoustic band, and by a typical factor of 1.5 (2.7 at worst) at the lowest frequencies tested, either way. Against published calculations of 12 defects, r²SCAN's added resistivity is within 40% for nine. For three shallow dopants it's about two to four times smaller than theirs, which we haven't explained."}, "results": {"r²SCAN": {"mean_conductivity_at_300_K_without_free_carriers_W_per_m_K": {"pure": 788, "1e17 per cm³": 787, "1e18 per cm³": 777, "1e19 per cm³": 698, "1e20 per cm³": 418, "1e21 per cm³": 168}, "defects_per_cm3_that_lower_it_by": {"a tenth": 8.5e+18, "half": 1.2e+20}, "with_1e20_defects_per_cm3": {"fall_at_300_K_percent": 47, "added_thermal_resistivity_at_300_K_m_K_per_kW": 1.1, "other_conductivities_W_per_m_K": {"at 200 K": {"pure": 1530, "with_defects": 811}, "at 400 K": {"pure": 588, "with_defects": 318}, "at 600 K": {"pure": 414, "with_defects": 245}, "with boundaries that limit free paths to 20 nm, at 300 K": {"pure": 67.5, "with_defects": 53.9}, "with boundaries that limit free paths to 100 nm, at 300 K": {"pure": 216, "with_defects": 132}, "with boundaries that limit free paths to 1000 nm, at 300 K": {"pure": 535, "with_defects": 266}}, "below_which_half_of_the_heat_is_carried_by_relaxation_times_at_300_K": {"frequency_THz": {"pure": 11}, "free_path_nm": {"pure": 270}}, "mean_scattering_rates_of_phonons_at_300_K_per_ns": {"3 THz": {"by_the_defects": 0.15, "in_the_pure_crystal": 5.4}, "4 THz": {"by_the_defects": 0.48, "in_the_pure_crystal": 9.0}, "6 THz": {"by_the_defects": 2.5, "in_the_pure_crystal": 19}, "8 THz": {"by_the_defects": 8.5, "in_the_pure_crystal": 27}, "12 THz": {"by_the_defects": 61, "in_the_pure_crystal": 39}, "16 THz": {"by_the_defects": 150, "in_the_pure_crystal": 69}}}, "lowest_resonance": {"frequency_THz": 19}, "the_neighbours_of_the_empty_site": [{"to": "4 N", "distance_Å": 1.7}], "B's_neighbours_in_the_pure_crystal": [{"to": "4 N", "distance_Å": 1.56, "stretching_constant_eV_per_Å2": 9.3}]}, "HSE06": {"mean_conductivity_at_300_K_without_free_carriers_W_per_m_K": {"pure": 879, "1e17 per cm³": 878, "1e18 per cm³": 867, "1e19 per cm³": 777, "1e20 per cm³": 463, "1e21 per cm³": 185}, "defects_per_cm3_that_lower_it_by": {"a tenth": 8.4e+18, "half": 1.2e+20}, "with_1e20_defects_per_cm3": {"fall_at_300_K_percent": 47, "added_thermal_resistivity_at_300_K_m_K_per_kW": 1.0, "other_conductivities_W_per_m_K": {"at 200 K": {"pure": 1720, "with_defects": 899}, "at 400 K": {"pure": 651, "with_defects": 351}, "at 600 K": {"pure": 460, "with_defects": 272}, "with boundaries that limit free paths to 20 nm, at 300 K": {"pure": 69.4, "with_defects": 55.9}, "with boundaries that limit free paths to 100 nm, at 300 K": {"pure": 226, "with_defects": 138}, "with boundaries that limit free paths to 1000 nm, at 300 K": {"pure": 579, "with_defects": 285}}, "below_which_half_of_the_heat_is_carried_by_relaxation_times_at_300_K": {"frequency_THz": {"pure": 11}, "free_path_nm": {"pure": 310}}, "mean_scattering_rates_of_phonons_at_300_K_per_ns": {"3 THz": {"by_the_defects": 0.15, "in_the_pure_crystal": 4.7}, "4 THz": {"by_the_defects": 0.47, "in_the_pure_crystal": 8.4}, "6 THz": {"by_the_defects": 2.4, "in_the_pure_crystal": 16}, "8 THz": {"by_the_defects": 8.3, "in_the_pure_crystal": 23}, "12 THz": {"by_the_defects": 61, "in_the_pure_crystal": 35}, "16 THz": {"by_the_defects": 150, "in_the_pure_crystal": 65}}}, "lowest_resonance": {"frequency_THz": 19}, "the_neighbours_of_the_empty_site": [{"to": "4 N", "distance_Å": 1.69}], "B's_neighbours_in_the_pure_crystal": [{"to": "4 N", "distance_Å": 1.56, "stretching_constant_eV_per_Å2": 10.5}]}, "PBEsol": {"mean_conductivity_at_300_K_without_free_carriers_W_per_m_K": {"pure": 844, "1e17 per cm³": 843, "1e18 per cm³": 832, "1e19 per cm³": 745, "1e20 per cm³": 440, "1e21 per cm³": 174}, "defects_per_cm3_that_lower_it_by": {"a tenth": 8.3e+18, "half": 1.1e+20}, "with_1e20_defects_per_cm3": {"fall_at_300_K_percent": 48, "added_thermal_resistivity_at_300_K_m_K_per_kW": 1.1, "other_conductivities_W_per_m_K": {"at 200 K": {"pure": 1640, "with_defects": 847}, "at 400 K": {"pure": 626, "with_defects": 336}, "at 600 K": {"pure": 436, "with_defects": 259}, "with boundaries that limit free paths to 20 nm, at 300 K": {"pure": 69.5, "with_defects": 55.7}, "with boundaries that limit free paths to 100 nm, at 300 K": {"pure": 225, "with_defects": 137}, "with boundaries that limit free paths to 1000 nm, at 300 K": {"pure": 566, "with_defects": 277}}, "below_which_half_of_the_heat_is_carried_by_relaxation_times_at_300_K": {"frequency_THz": {"pure": 11}, "free_path_nm": {"pure": 290}}, "mean_scattering_rates_of_phonons_at_300_K_per_ns": {"3 THz": {"by_the_defects": 0.16, "in_the_pure_crystal": 5.2}, "4 THz": {"by_the_defects": 0.52, "in_the_pure_crystal": 9.2}, "6 THz": {"by_the_defects": 2.7, "in_the_pure_crystal": 17}, "8 THz": {"by_the_defects": 9.3, "in_the_pure_crystal": 23}, "12 THz": {"by_the_defects": 71, "in_the_pure_crystal": 37}, "16 THz": {"by_the_defects": 150, "in_the_pure_crystal": 69}}}, "lowest_resonance": {"frequency_THz": 18}, "the_neighbours_of_the_empty_site": [{"to": "4 N", "distance_Å": 1.69}], "B's_neighbours_in_the_pure_crystal": [{"to": "4 N", "distance_Å": 1.56, "stretching_constant_eV_per_Å2": 10.0}]}}, "agreement": "At 300 K, 1e20 of these defects per cm³ lower the mean conductivity by 47% in r²SCAN, 47% in HSE06 and 48% in PBEsol. So the methods agree closely on the added resistivity, whose largest value is 1.10 times the smallest. The lowest resonance is at 19 THz in r²SCAN, 19 THz in HSE06 and 18 THz in PBEsol.", "structure": {"host": {"cell_in_Å": {"r²SCAN": {"a": 3.613}, "HSE06": {"a": 3.597}, "PBEsol": {"a": 3.607}}, "sites_in_r²SCAN": [["B", "4a", 0.0, 0.0, 0.0], ["N", "4c", 0.25, 0.25, 0.25]], "starting_structure": "a measured one from the Crystallography Open Database"}, "nearby_atoms_in_r²SCAN_in_Å_from_the_empty_site_with_x_along_a_and_y_in_the_plane_of_a_and_b": [["N", 0.98, 0.98, 0.98], ["N", -0.98, -0.98, 0.98], ["N", -0.98, 0.98, -0.98], ["N", 0.98, -0.98, -0.98], ["B", 1.77, 1.77, 0.04], ["B", -1.77, -1.77, 0.03], ["B", -1.77, 0.04, -1.77], ["B", -0.04, 1.77, -1.77], ["B", 1.77, 0.04, 1.77], ["B", -0.03, -1.77, 1.77], ["B", 1.77, -1.77, -0.04], ["B", 0.04, -1.77, -1.77], ["B", 1.77, -0.04, -1.77], ["B", -1.77, 1.77, -0.04], ["B", -1.77, -0.03, 1.77], ["B", 0.04, 1.77, 1.77]]}, "notes": {"on all the methods": ["These values are for this defect alone, spread at random, with no clusters or precipitates. The higher concentrations may be far more than the crystal can dissolve.", "A charged defect comes with free carriers or with other defects that balance its charge, and their own scattering is left out, as is any heat that carriers conduct. For a shallow dopant, the free carriers can scatter more than the dopant does.", "The charge's pull on the ions is included only within the supercell. In 16 tests in r²SCAN, carrying it on to 11 Å by Coulomb's law typically raised the added resistivity by about 10% (from −4 to +21%), so it's probably a little low here, unless other charges screen that pull. The rates at the lowest frequencies typically rose by half, and at most nearly threefold, while some others fell. In 56 more tests it moved the lowest resonance by over 10% in about a tenth, and at most by a factor of two.", "Spin–orbit coupling is left out.", "In r²SCAN, the added resistivity at 1e20 per cm³ changes by 1.4% without the finest mesh of wavevectors, by relaxation times, and by 2.9% if the second neighbours' own force constants come from the strain alone.", "The pure crystal's own force constants and scattering rates were calculated once beforehand, in 86 core-hours, which the runs below leave out.", "VASP prints its BRMIX warning once in a charged cell's first, rough run, since that starts from neutral atoms' density. That one is harmless."]}, "run_times": ["r²SCAN relaxation in VASP, 3 runs (63 atoms): 173 to 210 s each on 32 vCPUs (AMD EPYC, Intel Xeon).", "r²SCAN relaxation in VASP, 2 runs (63 to 215 atoms): 26 to 560 s each on 16 vCPUs (AMD EPYC, Intel Xeon).", "r²SCAN force constants in VASP, 2 runs (63 to 215 atoms): 164 to 946 s each on 16 vCPUs (AMD EPYC, Intel Xeon).", "the change in the force constants, and the supercell's stability, 4 runs: 1 to 2 s each on 4 vCPUs (AMD EPYC).", "the T-matrix, and the Boltzmann equation in phono3py, 3 runs: 312 to 328 s each on 16 vCPUs (AMD EPYC).", "the scattering's phase shifts, for any resonances, 3 runs: 86 to 92 s each on 16 vCPUs (AMD EPYC, Intel Xeon).", "HSE06 relaxation in VASP (63 atoms): 115 s on 16 vCPUs (Intel Xeon).", "HSE06 force constants in VASP (63 atoms): 302 s on 16 vCPUs (Intel Xeon).", "PBEsol relaxation in VASP (63 atoms): 28 s on 16 vCPUs (AMD EPYC).", "PBEsol force constants in VASP (63 atoms): 62 s on 16 vCPUs (AMD EPYC)."]}